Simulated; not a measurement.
{"formula": "Cu3S2F2", "space_group": "P2_1/c", "property": "orbital make-up of the electronic states", "method": {"name": "r²SCAN, with Löwdin's projections of the states", "program": "our DFT code", "known_error": "In our tests on 61 crystals, our DFT code and VASP agreed within 0.05 eV on a centre and 1 point on a share nine times in ten, but another choice of orbitals often changes a share by 10 to 60% of itself, and typically moves a centre by 0.1 eV, or by 0.3 for an early metal's d and 0.7 for a metal's p."}, "notes": ["Our DFT code projects the states on free atoms' orbitals, made orthogonal by Löwdin's method, and our own script averages over energy, so counts and shares are approximate.", "A shell's centre is the mean energy of the middle 80% of its filled states, over all its element's atoms, and its marks are the means around their 10% and 90% points. Its count includes its share of the bonds, so a formally empty shell has one too.", "What a shell has below the lowest energy that is counted, as in the 2s bands of N, O and F, is left out, so its count can be short.", "Energies are from the Fermi level, and states are counted down to −12 eV. A shell may have gaps between its marks, so its centre is a mean and needn't be a level. Weight in a distant band can pull a mark far out, and the centre too.", "Densities of states are of both spins, and are converged to about 5%, except beside narrow peaks and in dips. Those at the Fermi level are averaged over about 0.1 eV, so beside a steep edge they take in its tail.", "The rest of the states lies in shells that aren't named, such as most elements' outer s, or in no orbital, as between the atoms. Most metals' empty p shells aren't projected on, so their neighbours' counts and shares take in part of that weight.", "The remaining notes are on the crystal's structure and ground state.", "r²SCAN can give a metal moments that are too large, or that the real one lacks, and can choose the wrong order."], "caution": "The crystal's structure or ground state is in some doubt; see the notes after the results.", "structure": {"cell": {"a": 5.289, "b": 7.77, "c": 6.113, "beta": 120.34}, "sites": [["Cu", "2a", 0, 0, 0], ["Cu", "4e", 0.3434, 0.0821, 0.7012], ["S", "4e", 0.4019, 0.1562, 0.0774], ["F", "4e", 0.1408, 0.517, 0.8611]], "relaxed_in": "r²SCAN", "starting_structure": "a calculated one from the Alexandria database"}, "values": {"filled_shells": {"Cu 3d": {"electrons_per_atom": 9.4, "centre_eV": -2.61, "lower_mark_eV": -4.8, "upper_mark_eV": -1.3}, "S 3p": {"electrons_per_atom": 4.7, "centre_eV": -3.58, "lower_mark_eV": -6.0, "upper_mark_eV": -0.8}, "F 2p": {"electrons_per_atom": 5.7, "centre_eV": -5.19, "lower_mark_eV": -6.9, "upper_mark_eV": -2.4}}, "states_at_the_fermi_level_per_eV_per_atom": 0.17, "mean_states_per_eV_per_atom_in_ranges_from_the_fermi_level": {"−1.5 to 0 eV": 0.58, "−0.3 to 0 eV": 0.35, "0 to 0.3 eV": 0.25, "0 to 1.5 eV": 0.29}, "shares_at_the_fermi_level_percent": {"S 3p": 46, "Cu 3d": 42, "F 2p": 7, "the rest": 6}, "states_at_the_fermi_level_per_eV_per_atom_of_its_element": {"Cu 3d": 0.16, "S 3p": 0.27, "F 2p": 0.041}}, "ground_state": {"method": "r²SCAN", "program": "our DFT code", "energy_above_hull_meV_per_atom": 119, "magnetic_order": "antiferromagnetic"}, "notes_on_the_results": {"notes": ["Within 1.5 eV of the Fermi level the density of states, per eV and atom and averaged over about 0.1 eV, is highest (1.05) at −1.20 eV. Within 1.5 eV of the Fermi level it is lowest (0.000) at the upper end of that range.", "The remaining notes are on the crystal's structure and ground state.", "The ground state's bands, in r²SCAN, touch or overlap only slightly, and that functional can close a real gap."]}, "run_times": {"this_property": ["Our DFT code, r²SCAN single point with density of states (28 atoms, 120 k-points, 792-point k-mesh for the density of states, spin-polarised): 15 min on 16 vCPUs (AMD EPYC)."]}}